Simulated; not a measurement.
{"formula": "MgGaAlSe4", "space_group": "I-4", "property": "Seebeck coefficient against doping and temperature", "of": {"carriers": "electrons"}, "method": {"name": "Boltzmann equation at a constant relaxation time, on HSE06's bands with spin–orbit coupling, as our own script fitted them to its levels and r²SCAN's", "program": "The DFT code and BoltzTraP2 26.3.1", "known_error": "In our only tests with gaps over 1 eV in r²SCAN, on three oxides and TiCoSb, whose gaps reach 2.2 eV, it fell short of all 14 measured coefficients, typically by a third."}, "notes": ["BoltzTraP2 interpolated the bands from 265 k-points that symmetry leaves distinct, and misses further points near the edges by about 1 meV.", "Each mass is that of one parabolic band with as many electrons and the same conductivity or Seebeck coefficient.", "The values without an axis are for grains of all orientations side by side.", "While one sign of carrier conducts, the coefficient depends on how the relaxation time changes with energy, and not on its length. The second set of values has scattering in proportion to the density of states, which in doped crystals missed measurements by more, nearly always falling short, and sometimes had the wrong sign.", "Doping only moves the Fermi level in the static crystal's bands, which is crude at 10²¹ per cm³. Phonon drag and polarons are left out, and whether the crystal can be so doped or so heated isn't calculated.", "The remaining notes are on the crystal's structure and ground state.", "The gap in r²SCAN+rVV10 is typically 20 to 30% too narrow, by our tests."], "caution": "Some of these results are doubtful; see the notes after them.", "structure": {"cell": {"a": 5.729, "c": 10.701}, "sites": [["Mg", "2a", 0, 0, 0], ["Ga", "2b", 0, 0, 0.5], ["Al", "2c", 0, 0.5, 0.25], ["Se", "8g", 0.2335, 0.2419, 0.636]], "relaxed_in": "r²SCAN+rVV10", "starting_structure": "a calculated one, made by putting other elements into a structure from the Materials Project or the Crystallography Open Database and relaxing it with the learned potential PET-OMat"}, "values": {"net_doping_per_cm3": [1e+18, 1e+19, 1e+20, 1e+21], "seebeck_coefficient_microvolt_per_K": {"300 K": [-308, -132, -37, null], "600 K": [-401, -212, -87, null], "900 K": [-472, -281, -143, null]}, "seebeck_coefficient_with_scattering_by_density_of_states_microvolt_per_K": {"300 K": [-257, -92, -8, null], "600 K": [-344, -157, -17, null], "900 K": [-396, -204, -40, null]}, "seebeck_coefficient_by_axis_microvolt_per_K": {"a": {"300 K": [-308, -132, -37, null], "600 K": [-402, -213, -87, null], "900 K": [-473, -282, -144, null]}, "c": {"300 K": [-307, -130, -37, null], "600 K": [-399, -210, -88, null], "900 K": [-470, -279, -139, null]}}, "conductivity_over_relaxation_time_1e18_per_ohm_m_s": {"300 K": [0.12, 1.1, 9.0, null], "600 K": [0.11, 1.1, 8.5, null], "900 K": [0.096, 0.94, 7.6, null]}, "conductivity_over_relaxation_time_by_axis_1e18_per_ohm_m_s": {"a": {"300 K": [0.13, 1.3, 10, null], "600 K": [0.12, 1.2, 9.8, null], "900 K": [0.11, 1.1, 8.8, null]}, "c": {"300 K": [0.086, 0.82, 6.3, null], "600 K": [0.079, 0.76, 6.0, null], "900 K": [0.069, 0.67, 5.4, null]}}, "fermi_level_above_the_conduction_band_bottom_eV": {"300 K": [-0.02, 0.06, 0.29, null], "600 K": [-0.11, 0.03, 0.26, null], "900 K": [-0.22, -0.03, 0.22, null]}, "conductivity_mass_in_electron_masses": {"300 K": [0.24, 0.25, 0.31, null], "600 K": [0.26, 0.27, 0.33, null], "900 K": [0.29, 0.3, 0.37, null]}, "seebeck_mass_in_electron_masses": {"300 K": [0.23, 0.24, 0.27, null], "600 K": [0.24, 0.25, 0.33, null], "900 K": [0.28, 0.29, 0.41, null]}, "highest_power_factor_over_relaxation_time_1e10_W_per_m_K2_s": {"300 K": 5.0, "600 K": 17, "900 K": 35}, "doping_at_that_power_factor_per_cm3": {"300 K": 5e+20, "600 K": 6e+20, "900 K": 7e+20}, "seebeck_coefficient_at_that_power_factor_microvolt_per_K": {"300 K": -42, "600 K": -76, "900 K": -103}, "with_a_coefficient_of_at_least_100_microvolt_per_K": {"highest_power_factor_over_relaxation_time_1e10_W_per_m_K2_s": {"300 K": 2.0, "600 K": 5.8}, "doping_at_that_power_factor_per_cm3": {"300 K": 9e+18, "600 K": 6e+19}, "seebeck_coefficient_at_that_power_factor_microvolt_per_K": {"300 K": -137, "600 K": -100}}, "gap_of_these_bands_eV": 3.13}, "ground_state": {"method": "r²SCAN+rVV10", "program": "dft", "energy_above_hull_meV_per_atom": 1, "magnetic_order": "none"}, "notes_on_the_results": {"notes": ["The bands are r²SCAN's, corrected by a fit to HSE06's own levels at 42 k-points. Near the edges the fit misses a point that is left out of it by about 1 meV, on average.", "The bands have a gap of 3.13 eV, against a gap of 2.73 eV in r²SCAN with spin–orbit coupling.", "Within 0.3 eV of their bottom, the conduction bands have minima at Γ (one valley).", "A null Seebeck coefficient at one doping is where the Fermi level would lie over 0.5 eV beyond the gap, which wasn't calculated.", "The highest power factor is sought among the dopings of 10¹⁷ to 10²¹ per cm³ that give the coefficient the carriers' own sign, and leave the Fermi level within 0.5 eV of the gap. At 300, 600 and 900 K it is still rising at one of those limits. At 300 and 600 K its coefficient is under 100 μV/K in size, so the carriers' own conduction of heat would leave a poor thermoelectric."]}, "run_times": {"this_property": ["r²SCAN single point, 2 runs (7 atoms): 10 s (4×4×4 k-mesh) and 19 s (245 k-points) on 4 vCPUs (AMD EPYC).", "r²SCAN single point with band energies, 2 runs (7 atoms, 4×4×4 k-mesh): 12 s (bands at 18 k-points) and 19 s (bands at 62 k-points) on 4 vCPUs (AMD EPYC).", "r²SCAN+SOC single point with band energies, 3 runs (7 atoms, 4×4×4 k-mesh): from 11 s (bands at 39 k-points) to 36 s (bands at 147 k-points) on 16 vCPUs (AMD EPYC), summing to 79 s.", "r²SCAN+SOC single point with band energies, 2 runs (7 atoms, 4×4×4 k-mesh): 11 s (bands at 4 k-points) and 20 s (bands at 6 k-points) on 4 vCPUs (AMD EPYC).", "Gaussian-process model of a hybrid's correction to the bands, 3 runs: 2 s each on 4 vCPUs (Intel Xeon), summing to 6 s.", "HSE06+SOC single point with band energies, 2 runs (7 atoms, 3×3×3 k-mesh, light settings): 94 s (bands at 16 k-points) and 1.8 min (bands at 20 k-points) on 16 vCPUs (AMD EPYC).", "BoltzTraP2, band interpolation and Boltzmann transport (7 atoms, 14 bands, 265 irreducible k-points): 6 s on 4 vCPUs (Intel Xeon).", "BoltzTraP2, band interpolation and search for valleys (7 atoms, 14 bands, 265 irreducible k-points): 3 s on 4 vCPUs (Intel Xeon).", "Together these used 82 vCPU-minutes."]}}